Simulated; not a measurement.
{"formula": "BaSr2Ag", "space_group": "Cmcm", "property": "Bader charges", "method": {"name": "r²SCAN, with Bader's analysis of the density", "program": "our DFT code", "known_error": "In our tests on over 100 crystals, our DFT code's and VASP's mean charges of an element differed by 0.01 e in the median, and by about 0.3 e at most, in perchlorates, where our DFT code's match a calculation with all the electrons."}, "notes": ["A Bader charge is not an oxidation state: in a salt it's usually smaller, and in an alloy it also counts how the atoms share the space.", "Our own script averages the atoms' charges, and gives any maximum of the density on a bond between two like atoms of a non-metal or metalloid to those atoms.", "Electrons between the atoms, as in an electride, count as an atom's unless the density has a maximum there."], "values": {"mean_charges_e": {"Ba": 0.76, "Sr": 0.68, "Ag": -2.12}, "mean_basin_volumes_Å3": {"Ba": 44.0, "Sr": 40.6, "Ag": 58.2}}, "structure": {"cell": {"a": 4.488, "b": 14.727, "c": 11.098}, "sites": [["Ba", "4c", 0, 0.0815, 0.25], ["Sr", "8f", 0, 0.3545, 0.0688], ["Ag", "4c", 0, 0.755, 0.25]], "relaxed_in": "r²SCAN", "starting_structure": "a calculated one from the Alexandria database"}, "ground_state": {"method": "r²SCAN", "program": "our DFT code", "energy_above_hull_meV_per_atom": 30, "magnetic_order": "none"}, "notes_on_the_results": {"notes": ["The remaining notes are on the crystal's structure and ground state.", "Another structure of this formula, one from Alexandria in space group Pnma, lies 12 meV per atom below the crystal."]}, "run_times": {"this_property": ["Our DFT code, r²SCAN single point with Bader charges (8 atoms, 288 k-points): 35 s on 4 vCPUs (AMD EPYC)."]}}